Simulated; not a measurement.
{"material": "amorphous SiO₂/largely crystalline HfO₂ with an oxide layer of 75% P and 25% Ba", "family": "dipole layers between amorphous silica and largely crystalline hafnia", "design": {"dopant": "P", "codopant": "Ba", "share": 25}, "added_cations_1e14_per_cm2": {"Ba": 1.81, "P": 5.44}, "method": "Learned potentials made this structure. NEP89 quenched the two films, and PET-MAD relaxed them, and then, with every mass set to 25 u, melted the middle of the stack at 5000 K, held it at 3200 K for 4.5 ps, cooled it to 1400 K in 9 ps and then to 100 K, and relaxed it. r²SCAN at 500 eV (PAW, Γ point, dipole correction) then relaxed it for up to 12 steps, towards 0.12 eV/Å. Atoms tagged 0 stayed where the potentials put them, and those tagged 2 moved as one body. The undoped stacks' and crystalline oxides' values were calculated beforehand in the DFT code, with the same PAW files. A threshold shift is the vacuum step of a blank, which is the same stack with a layer of HfO₂, less this stack's. In trials with P alone, no chain of bonds joined the silica to the hafnia in 3 of 16 cells. The shift of such a cell is that of two separate faces with the oxide between them, and not of a bonded gate stack.", "check_against_measurements": "This method missed its check: for six elements, differences between mean shifts were 0.32 V off, where 0.25 was allowed and predicting no change gives 0.44. That supports a large change's direction, and not its size. The other quantities are unchecked. No measured shift was compared for Ba. No measured shift was compared for P.", "limits": "There is no silicon channel, gate metal or fixed charge, and the layer was put at the interface by hand. The potentials have no explicit long-range electrostatics. PET-MAD's energies favour large dipoles more than r²SCAN's do, so it probably exaggerates differences between layers. The slab's free faces can set its gap. The melt's height is fixed by an assumed volume for each oxide, which the added thickness mostly repeats.", "note": "This is one small glass. Its step scatters from glass to glass by 0.6 to 1.2 V, depending on the layer, so only the mean of many is a prediction. A state's shares are as the DFT code divides it among the atoms, and another division would give other shares.", "zero_of_the_shifts": "The blank only adds HfO₂ to HfO₂, which should shift nothing, yet its vacuum step lies 0.26 ± 0.05 V from that of the stack with no layer, for an unknown cause. So the zero of these shifts is unsure by about that much, and those from the blank were mostly more negative than the measured ones.", "threshold_shift_of_all_cells_V": {"mean": -0.817, "standard_error": 0.097, "cells": 127, "mean_from_the_stack_with_no_layer": -0.553}, "r2SCAN": {"vacuum_step_hafnia_less_silica_eV": -1.139, "slab_gap_eV": 4.28, "highest_filled_state_shares": {"O": 0.96, "Si": 0.0, "Hf": 0.04, "P": 0.0, "Ba": 0.0}, "lowest_empty_state_shares": {"O": 0.39, "Si": 0.0, "Hf": 0.6, "P": 0.01, "Ba": 0.0}, "threshold_shift_V": -0.719, "largest_force_left_eV_per_angstrom": 0.058, "dopants": {"Ba": {"effective_coordination_number": 4.53, "oxygen_bond_angstrom": 2.695, "share_of_its_oxygens_on_Si": 0.33, "share_of_its_oxygens_on_Hf": 0.42}, "P": {"effective_coordination_number": 3.9, "oxygen_bond_angstrom": 1.537, "share_of_its_oxygens_on_Si": 0.17, "share_of_its_oxygens_on_Hf": 0.65}}, "Si_O_Si_bridges": 45, "oxygens_on_one_Si": 6, "O_O_bonds": 0}, "structure_from_the_learned_potentials": {"cell_angstrom": [10.5, 10.5, 30.0], "elements": "O O Si O Si O O O O O Si Si O O O O O O O Si O O Si O O O O O Si O O O O Si O Si O Si O O Si O O O Si O O O Si O Si Si Si Si Si O O O O O O O O O Si Si Si Si O Si O Si Hf O O O Hf Hf O O O O O O Hf Hf O O O O O O O O O O O O O O O Hf Hf O O Hf Hf O O Hf Hf O O O Hf O O Hf Hf Hf O Hf O O O O O Hf O O Hf Hf O Hf O O O O Hf Hf O O Hf Hf P O O O O O O O O Ba P P P O O O O Ba O O P O O O P", "tags": "0001001101111000001110110011010100000101011001001011111111001111100000001122122121212221211112212222221121111222212211221121211222112111121211121111111111111111111111111", "positions_angstrom": [[3.497, 2.172, 6.193], [4.709, 10.22, 8.52], [0.591, 2.062, 8.555], [7.432, 2.573, 9.297], [2.102, 1.363, 6.203], [1.678, 7.81, 5.095], [0.77, 2.131, 10.153], [2.962, 3.283, 11.161], [9.574, 1.588, 8.211], [8.514, 0.507, 10.458], [6.841, 4.019, 9.691], [9.249, 5.274, 11.395], [5.521, 3.952, 10.642], [1.025, 2.388, 5.538], [9.637, 4.157, 6.286], [4.038, 8.484, 5.747], [7.383, 0.137, 8.162], [5.687, 0.768, 6.353], [4.702, 7.924, 10.75], [4.059, 4.432, 11.12], [10.168, 5.986, 10.241], [10.448, 8.305, 8.828], [4.474, 1.023, 9.479], [7.935, 4.791, 10.583], [1.365, 6.654, 7.476], [8.922, 6.267, 7.906], [8.285, 7.785, 10.14], [2.311, 7.838, 9.753], [2.509, 8.99, 5.853], [8.788, 6.531, 12.384], [2.26, 10.498, 5.328], [2.988, 0.948, 10.02], [4.19, 7.248, 8.124], [8.236, 1.189, 9.03], [9.948, 6.637, 5.56], [6.011, 10.142, 7.494], [7.526, 5.428, 5.866], [3.766, 7.15, 9.681], [5.747, 3.474, 6.268], [9.0, 9.294, 12.302], [4.978, 2.168, 6.807], [7.556, 3.446, 13.301], [9.889, 4.075, 12.276], [4.911, 2.234, 8.45], [9.001, 5.64, 6.414], [6.732, 8.088, 12.327], [5.216, 6.1, 6.228], [1.629, 1.094, 7.751], [9.057, 3.0, 13.23], [0.963, 3.523, 7.915], [5.151, 8.33, 12.236], [9.447, 7.067, 9.221], [5.446, 0.772, 12.419], [2.115, 1.871, 11.06], [8.243, 7.943, 11.766], [3.624, 5.616, 10.121], [4.2, 5.058, 12.665], [1.892, 1.156, 12.433], [6.573, 4.87, 8.32], [2.074, 9.091, 7.406], [7.001, 0.511, 12.714], [5.374, 1.13, 10.842], [9.393, 1.452, 12.767], [4.757, 1.899, 13.432], [8.477, 0.338, 12.053], [6.244, 4.941, 6.714], [4.938, 7.596, 6.756], [1.471, 7.997, 8.401], [6.199, 8.6, 7.028], [1.042, 6.544, 5.876], [1.518, 5.007, 5.593], [0.704, 3.779, 6.312], [4.701, 10.314, 17.285], [4.664, 10.266, 21.291], [6.39, 6.468, 23.09], [9.89, 3.945, 22.9], [6.969, 3.529, 20.727], [8.14, 5.353, 23.382], [8.135, 9.232, 24.836], [8.841, 9.869, 18.679], [6.39, 3.944, 22.898], [6.74, 4.94, 19.348], [2.889, 6.468, 23.091], [6.522, 9.902, 16.626], [4.639, 5.354, 23.382], [1.138, 0.105, 23.368], [8.143, 6.793, 24.902], [8.265, 5.071, 21.316], [9.889, 1.225, 23.082], [5.967, 7.047, 17.445], [3.37, 6.254, 17.815], [8.382, 1.703, 16.556], [5.552, 1.601, 17.934], [4.637, 9.233, 24.84], [4.639, 6.792, 24.905], [7.226, 7.498, 19.754], [6.386, 9.196, 22.886], [4.638, 3.979, 24.851], [9.89, 6.471, 23.08], [4.637, 1.537, 24.896], [9.89, 9.199, 22.884], [6.39, 7.943, 24.472], [3.314, 4.464, 16.589], [8.033, 10.068, 21.242], [2.889, 9.194, 22.886], [5.121, 6.176, 18.974], [9.798, 9.441, 20.548], [9.845, 7.525, 20.454], [5.282, 2.551, 20.61], [1.138, 5.353, 23.381], [9.89, 7.941, 24.467], [1.14, 3.979, 24.853], [1.139, 1.537, 24.899], [9.695, 3.005, 14.776], [2.889, 7.942, 24.473], [2.888, 1.22, 23.08], [3.22, 9.019, 16.694], [4.071, 2.356, 19.165], [9.889, 2.687, 24.48], [6.389, 2.686, 24.478], [1.277, 5.184, 16.702], [7.39, 8.427, 17.721], [8.138, 3.979, 24.854], [1.118, 10.263, 21.132], [2.887, 3.944, 22.897], [1.546, 5.166, 21.271], [4.13, 5.065, 21.115], [4.637, 0.104, 23.366], [1.134, 6.792, 24.902], [6.389, 1.22, 23.084], [7.507, 0.956, 18.255], [2.927, 9.494, 20.499], [8.139, 1.537, 24.9], [2.049, 7.686, 17.467], [6.202, 9.843, 18.98], [0.263, 1.047, 15.971], [4.17, 0.901, 15.61], [1.138, 9.232, 24.838], [8.805, 6.08, 19.705], [8.139, 0.107, 23.367], [2.641, 3.03, 20.528], [4.51, 7.866, 20.138], [6.198, 8.996, 20.8], [2.889, 2.686, 24.476], [9.438, 7.135, 16.24], [10.118, 3.234, 17.165], [4.689, 9.832, 12.65], [1.769, 8.452, 19.204], [8.419, 8.237, 15.886], [3.773, 5.738, 15.021], [4.558, 7.371, 13.42], [1.99, 3.32, 17.962], [7.976, 2.214, 19.672], [6.832, 5.368, 14.602], [3.506, 6.177, 13.566], [9.765, 2.139, 16.056], [4.282, 2.28, 14.906], [4.467, 4.129, 18.2], [5.187, 3.315, 15.569], [9.262, 5.888, 15.451], [2.154, 6.597, 13.194], [1.668, 10.203, 14.29], [8.975, 6.897, 17.76], [10.498, 4.869, 18.892], [2.784, 4.312, 21.287], [0.361, 7.76, 16.299], [3.432, 0.347, 18.987], [2.897, 2.944, 15.03], [0.718, 4.187, 17.748]]}, "structure_after_r2SCAN": {"cell_angstrom": [10.5, 10.5, 30.0], "elements": "O O Si O Si O O O O O Si Si O O O O O O O Si O O Si O O O O O Si O O O O Si O Si O Si O O Si O O O Si O O O Si O Si Si Si Si Si O O O O O O O O O Si Si Si Si O Si O Si Hf O O O Hf Hf O O O O O O Hf Hf O O O O O O O O O O O O O O O Hf Hf O O Hf Hf O O Hf Hf O O O Hf O O Hf Hf Hf O Hf O O O O O Hf O O Hf Hf O Hf O O O O Hf Hf O O Hf Hf P O O O O O O O O Ba P P P O O O O Ba O O P O O O P", "tags": "0001001101111000001110110011010100000101011001001011111111001111100000001122122121212221211112212222221121111222212211221121211222112111121211121111111111111111111111111", "positions_angstrom": [[3.497, 2.172, 6.193], [4.709, 10.22, 8.52], [0.591, 2.062, 8.555], [7.45, 2.573, 9.321], [2.102, 1.363, 6.203], [1.678, 7.81, 5.095], [0.809, 2.081, 10.144], [2.985, 3.255, 11.103], [9.574, 1.588, 8.211], [8.557, 0.415, 10.39], [6.866, 4.026, 9.692], [9.362, 5.226, 11.311], [5.548, 3.971, 10.649], [1.025, 2.388, 5.538], [9.637, 4.157, 6.286], [4.038, 8.484, 5.747], [7.383, 0.137, 8.162], [5.687, 0.768, 6.353], [4.776, 7.829, 10.739], [4.053, 4.42, 11.069], [10.244, 5.962, 10.154], [10.448, 8.305, 8.828], [4.512, 1.012, 9.466], [7.985, 4.78, 10.576], [1.365, 6.654, 7.476], [8.922, 6.267, 7.906], [8.316, 7.738, 10.114], [2.33, 7.85, 9.752], [2.509, 8.99, 5.853], [8.933, 6.479, 12.326], [2.26, 10.498, 5.328], [3.055, 0.912, 10.057], [4.19, 7.248, 8.124], [8.236, 1.189, 9.03], [9.948, 6.637, 5.56], [6.011, 10.142, 7.494], [7.526, 5.428, 5.866], [3.772, 7.132, 9.673], [5.747, 3.474, 6.268], [9.186, 9.232, 12.229], [4.978, 2.168, 6.807], [7.932, 3.395, 13.392], [10.102, 4.02, 12.078], [4.911, 2.234, 8.45], [9.001, 5.64, 6.414], [6.887, 8.075, 12.275], [5.216, 6.1, 6.228], [1.629, 1.094, 7.751], [9.399, 2.93, 13.114], [0.963, 3.523, 7.915], [5.308, 8.258, 12.189], [9.477, 7.053, 9.193], [5.625, 0.677, 12.287], [2.15, 1.837, 11.06], [8.388, 7.899, 11.728], [3.606, 5.586, 10.06], [4.13, 5.05, 12.609], [1.956, 1.124, 12.432], [6.573, 4.87, 8.32], [2.074, 9.091, 7.406], [7.158, 0.421, 12.657], [5.541, 1.033, 10.725], [9.573, 1.387, 12.581], [4.941, 1.892, 13.158], [8.627, 0.264, 11.978], [6.244, 4.941, 6.714], [4.938, 7.596, 6.756], [1.471, 7.997, 8.401], [6.199, 8.6, 7.028], [1.042, 6.544, 5.876], [1.518, 5.007, 5.593], [0.704, 3.779, 6.312], [5.251, 9.99, 16.75], [5.303, 9.887, 20.802], [7.065, 6.022, 22.608], [10.565, 3.499, 22.418], [7.688, 3.109, 20.258], [8.815, 4.906, 22.9], [8.811, 8.786, 24.354], [9.425, 9.454, 18.16], [7.065, 3.497, 22.416], [7.393, 4.5, 18.876], [3.565, 6.021, 22.609], [7.018, 9.45, 16.08], [5.314, 4.907, 22.9], [1.813, -0.341, 22.886], [8.818, 6.347, 24.42], [8.905, 4.675, 20.855], [10.564, 0.778, 22.6], [6.576, 6.588, 16.96], [4.001, 5.956, 17.543], [8.994, 1.372, 16.098], [6.222, 1.241, 17.443], [5.312, 8.786, 24.358], [5.315, 6.346, 24.423], [7.696, 7.072, 19.261], [7.062, 8.75, 22.404], [5.313, 3.533, 24.369], [10.565, 6.024, 22.598], [5.312, 1.091, 24.414], [10.565, 8.753, 22.402], [7.065, 7.496, 23.99], [3.748, 4.205, 16.41], [8.684, 9.686, 20.743], [3.565, 8.747, 22.404], [5.778, 5.81, 18.601], [10.449, 9.084, 20.036], [10.366, 7.19, 19.974], [6.031, 2.081, 20.195], [1.814, 4.907, 22.899], [10.565, 7.494, 23.985], [1.815, 3.533, 24.371], [1.814, 1.09, 24.416], [10.347, 2.802, 14.463], [3.565, 7.496, 23.991], [3.564, 0.774, 22.598], [3.801, 8.67, 16.161], [4.814, 1.906, 18.779], [10.565, 2.24, 23.998], [7.064, 2.239, 23.996], [1.703, 5.062, 16.624], [7.943, 8.06, 17.231], [8.813, 3.532, 24.372], [1.784, 9.834, 20.66], [3.563, 3.497, 22.415], [2.249, 4.722, 20.771], [4.825, 4.618, 20.65], [5.313, -0.342, 22.884], [1.81, 6.346, 24.42], [7.064, 0.774, 22.602], [8.143, 0.591, 17.778], [3.571, 9.059, 19.999], [8.814, 1.091, 24.418], [2.654, 7.299, 16.929], [6.822, 9.476, 18.472], [0.931, 0.865, 15.711], [4.576, 0.793, 15.312], [1.813, 8.785, 24.356], [9.332, 5.725, 19.247], [8.814, -0.34, 22.885], [3.348, 2.554, 20.1], [5.119, 7.494, 19.724], [6.832, 8.659, 20.316], [3.564, 2.24, 23.994], [10.03, 6.784, 15.77], [10.583, 3.022, 16.842], [4.826, 9.763, 12.573], [2.384, 8.101, 18.655], [8.946, 7.83, 15.394], [3.69, 5.773, 14.942], [4.841, 7.258, 13.397], [2.436, 3.072, 17.666], [8.689, 1.806, 19.185], [7.194, 5.429, 14.469], [3.609, 6.246, 13.489], [10.381, 1.907, 15.713], [4.523, 2.185, 14.647], [4.998, 3.747, 17.912], [5.419, 3.27, 15.271], [9.891, 5.542, 14.978], [2.385, 6.94, 13.048], [1.914, 9.742, 13.941], [9.568, 6.536, 17.29], [10.92, 4.453, 18.713], [3.475, 3.862, 20.816], [0.903, 7.51, 15.821], [4.09, -0.059, 18.503], [3.141, 2.794, 14.84], [1.166, 3.922, 17.518]]}, "run_times": ["melt and quench of 2 cells with the learned potential PET-MAD, 64 runs (169 atoms): 2,009 to 7,471 s each on 4 vCPUs (AMD EPYC, Intel Xeon).", "r²SCAN relaxation, 128 runs (169 atoms): 152 to 1,384 s each on 16 vCPUs (AMD EPYC, Intel Xeon).", "HSE06 single point, 4 runs (169 atoms): 619 to 763 s each on 16 vCPUs (AMD EPYC)."]}